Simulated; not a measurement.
{"property": "migration barrier, by several methods", "host": "SiC", "host_structure": "3C", "defect": "interstitial P", "charge": 3, "unpaired_electrons": 0, "definition": "The highest point of the lowest path that was found on which the guest can travel without end in at least one direction, counted from the defect's lowest form (a form is a relaxed local minimum), at a fixed charge and spin. As for diffusion in equilibrium, the path needn't pass through that form, though a guest that starts there has to get out of it first. The guest may take a host atom's site while that atom stays beside it (within 3.3 Å for the lowest form, unless the path has a lower one, and about 4.7 Å on the way, or 0.3 Å more in the larger cell). It leaves out the energy to form the defect, and any trapping at others. That path is r²SCAN's, for travel in all three dimensions. A rough first look in r²SCAN tried the charges +3, +1, 0 and −1. This one was taken as the lowest of those over part of the gap. It needn't be the stable one at a given Fermi level.", "in_every_method": "The structures are r²SCAN's, in fixed supercells on the host's r²SCAN lattice, and the other methods' values are at those. A method shares the doubts of those that it builds on. There is no zero-point, thermal or spin–orbit term, and the two functionals have no added dispersion term. The values are for supercells with no spin polarisation, and a state with opposite moments on two parts of the defect can be lower. A charged cell has a uniform background, and no correction, which would nearly cancel in a barrier.", "check_against_measurements": "Only the two functionals were set against measurements of anything like this defect. The search can miss a lower form or path, which no later method would mend, and a measured barrier can include trapping or be along a harder direction.", "methods": [{"method": "r²SCAN", "program": "dft", "how": "Plane-wave PAW DFT, on the host's r²SCAN lattice, with the supercell fixed and all atoms free. Forms were relaxed from many starts and joined by climbing-image elastic bands, in r²SCAN at 420 eV, in 128 sites with one mean-value k-point. The search then went on from its low forms and hops in 250 sites with one mean-value k-point. In all it took 111 relaxations and 93 bands in r²SCAN. r²SCAN's barrier is from single points on the deciding structures, at 520 eV with 2×2×2 k-points. Those runs were made earlier, and aren't among the times below.", "known_error": "It missed 10 loosely measured barriers of interstitials, most in nitrides, by 0.43 eV on average (at worst 1.15 too low).", "doubts": ["Some of these results are doubtful; see the notes after them."], "barrier_eV": 1.73, "notes_on_the_results": {"doubts": ["In r²SCAN a form with the displaced host atom further from the guest, or the host further rearranged, lies up to 0.5 eV below the lowest compact form. It isn't the zero here, so the barrier may be too low by that much, or the defect may break up before it travels."]}}, {"method": "HSE06", "program": "dft", "how": "r²SCAN's value, plus the change from r²SCAN to HSE06 in self-consistent single points, in 128 sites at 520 eV with one mean-value k-point.", "known_error": "With its own structures it did about as well as r²SCAN on those.", "barrier_eV": 1.84}, {"method": "RPA+ on r²SCAN's orbitals", "program": "dft", "how": "r²SCAN's value, plus the change from r²SCAN to exact exchange with random-phase correlation and a local short-range correction, evaluated once on r²SCAN's orbitals. That is for the whole cell of 128 sites at 500 eV, without the cores' correlation, at the one k-point (½, ½, 0).", "known_error": "It wasn't checked on this sort of defect, and was no nearer than r²SCAN to other guests' measured barriers. Another k-point moved its change by up to 0.24 eV in a test with a small gap, and by 0.03 or less in four others.", "barrier_eV": 1.73, "each_run_with_its_scf": ["21.8 minutes on 32 vCPUs, with 23 GiB", "21.0 minutes on 32 vCPUs, with 23 GiB"]}, {"method": "RPA+ on HSE06's orbitals", "program": "dft", "how": "HSE06's value, plus the change from HSE06 to exact exchange with random-phase correlation and a local short-range correction, evaluated once on HSE06's orbitals. That is for the whole cell of 128 sites at 500 eV, without the cores' correlation, at the one k-point (½, ½, 0).", "known_error": "It wasn't checked on this sort of defect, and was no nearer than r²SCAN to other guests' measured barriers. Other k-points moved its change by up to 0.05 eV in five hops in Si and Ge.", "barrier_eV": 1.73, "each_run_with_its_scf": ["25.1 minutes on 32 vCPUs, with 38 GiB", "25.9 minutes on 32 vCPUs, with 37 GiB"]}, {"method": "CCSD(T) embedded in RPA+", "program": "dft", "how": "The value in RPA+ on HSE06's orbitals, plus the change when coupled cluster with singles, doubles and perturbative triples replaces it for 58 electrons on and around 1 P, 9 Si and 7 C, in the same cell and at the same k-point. It keeps about 8 to 11 virtual natural orbitals for each occupied one, with an MP2 correction for more. The rest of the crystal stays in RPA+.", "known_error": "It wasn't checked on this sort of defect, and was no nearer than r²SCAN to other guests' measured barriers. A larger region or more virtual orbitals moved it by up to 0.03 eV in five simple closed-shell hops.", "barrier_eV": 1.81, "each_run_with_its_scf_and_rpa": ["65.5 minutes on 32 vCPUs, with 42 GiB", "61.1 minutes on 32 vCPUs, with 42 GiB"]}], "warnings_in_those_runs": {"correlation_precision": "With these settings, the correlated method runs partly below double precision."}, "structures": {"about": "r²SCAN's places in the smaller cell, in Å, of the atoms near the change, at the minimum and then at the saddle, where like atoms are paired by nearness. The saddle needn't lie beside the minimum, so the arrows needn't show a single hop, and an atom's periodic image may be nearer to the guest than the place that is shown. A star marks CCSD(T)'s region.", "unit_cell_ang": [[4.356, 0.0, 0.0], [0.0, 4.356, 0.0], [0.0, 0.0, 4.356]], "supercell_ang": [[0.0, 8.713, 8.713], [8.713, 0.0, 8.713], [8.713, 8.713, 0.0]], "atoms": ["P* 0.00 0.00 0.00 → 0.28 -0.61 0.09", "Si* -0.50 2.50 -0.50 → -0.88 1.15 -0.26", "C* -1.64 1.77 -1.63 → -1.68 1.74 -1.66", "C* 0.67 -0.59 -1.54 → 0.71 -0.71 -1.57", "C* -1.54 -0.59 0.67 → -1.53 -0.53 0.57", "C* 0.64 1.66 0.64 → 0.62 1.68 0.65", "C* -1.50 3.70 0.59 → -1.56 3.78 0.64", "C* 0.58 3.70 -1.50 → 0.63 3.79 -1.55", "Si* 1.76 -1.70 -0.42 → 1.99 -1.84 -0.46", "Si* -0.42 -1.70 1.76 → -0.41 -1.76 1.91", "C* 0.65 -2.79 0.65 → 0.64 -2.78 0.62", "Si* -0.51 2.72 -2.85 → -0.45 2.75 -2.68", "Si* -2.86 2.72 -0.51 → -2.75 2.80 -0.46", "Si* -0.46 2.70 1.92 → -0.49 2.77 1.81", "Si* 1.92 2.70 -0.46 → 1.75 2.73 -0.48", "Si* 1.76 0.41 1.76 → 1.73 0.45 1.73", "Si* -0.45 4.99 -0.45 → -0.45 4.88 -0.46", "C 2.86 -0.60 0.64 → 2.89 -0.61 0.64", "Si -2.64 0.52 1.73 → -2.68 0.57 1.79", "C 0.64 -0.60 2.87 → 0.64 -0.59 2.88", "C -3.74 1.59 0.64 → -3.72 1.61 0.64", "Si -0.47 -1.67 -2.63 → -0.48 -1.72 -2.67", "Si -2.64 0.51 -2.64 → -2.68 0.50 -2.68", "Si -2.63 -1.67 -0.47 → -2.67 -1.68 -0.51", "Si 1.73 0.52 -2.64 → 1.75 0.52 -2.63", "C -1.55 1.58 2.85 → -1.54 1.61 2.84", "C -1.53 -2.75 -1.53 → -1.54 -2.76 -1.54"]}, "run_times": ["r²SCAN single point, in the DFT code, 2 runs (129 atoms): 10 s each on 16 vCPUs (AMD EPYC).", "HSE06 single point, in the DFT code, 2 runs (129 atoms): 40 to 48 s each on 16 vCPUs (AMD EPYC).", "RPA+ single point on r²SCAN's orbitals, in the DFT code, 2 runs (129 atoms): 1,262 to 1,307 s each on 32 vCPUs (AMD EPYC).", "RPA+ single point on HSE06's orbitals, in the DFT code, 2 runs (129 atoms): 1,510 to 1,555 s each on 32 vCPUs (AMD EPYC).", "CCSD(T) within RPA+ single point on HSE06's orbitals, in the DFT code, 2 runs (129 atoms): 3,671 to 3,931 s each on 32 vCPUs (AMD EPYC)."]}